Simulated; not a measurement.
{"film": "amorphous InGaZnO₄ of low density (4.75 g/cm³)", "defect": "an oxygen vacancy", "method": "Plane-wave PAW DFT in VASP 6.6.1, with the potentials In_d, Ga_d_GW, Zn, O and H, at 450 eV, in a periodic amorphous cell of about 72 metal atoms, made self-consistent at the one k-point (¼, ¼, ¼). Each run begins with a rough one in PBEsol, which in a charged cell gives a BRMIX warning, as it starts from neutral atoms. Every run is a single point at a structure that r²SCAN relaxed in our DFT code, in a cell that a learned potential had quenched. A defect's structure is a minimum from a search about one site. It needn't be the lowest there, nor its charge the stable one. The cell has one defect for about 100 O, and a uniform background cancels any charge. Its O are matched to the perfect film's by the least movement, which also names any vacant site, and a distance from the defect is from the nearest of that site and its H. r²SCAN and LAK are meta-GGAs, and HSE06 is a screened hybrid. A shift is a core electron's binding energy, as XPS sees it, less its element's mean in the perfect cell. An initial-state shift has no hole, and is that of the depth of r²SCAN's 1s level, for the metals too. A shift with the hole comes from the cost in total energy of taking an electron from one atom's O 1s, In 3d, Ga 2p or Zn 2p shell and out of the cell, while the valence electrons relax, without spin, and the atoms and the other core electrons are held. That cost less the 1s level's depth is set against its mean over eight O, or two atoms of that metal, drawn at random from the perfect cell, and the difference is added to the initial-state shift. A defect's cell is aligned with the perfect one on the levels of the half of the atoms that lie furthest from the defect. The atoms described are any hydroxyl's O, the nearest metal to any H on metal and, where electrons are trapped, the nearby metal or pair of metals whose spheres gain most s electrons in r²SCAN. Beside an H, those must also match the metals that hold the electrons in our DFT code. If that leaves no O or no metal, the most changed one is added, which is that within 4 Å whose 1s level the defect moves most, up or down. In, Ga and Zn count as bonded to O within 2.65, 2.35 and 2.5 Å, and to H within 2.45, 2.2 and 2.25, and H to O within 1.3.", "film's_making": "The film is modelled by 8 cubic, periodic and stoichiometric cells of 168 atoms, with no surface and no hydrogen of their own. A learned potential cooled each from a melt, at 10 K/ps from 1,900 to 700 K, in a swollen box that it then released, which left it less dense, with wider voids. r²SCAN relaxed the cells to zero pressure, though a cube keeps a shear stress of about 1 GPa, and aged them: it put a vacancy (neutral, and +2) or a proton at each O, or a hydride beside each metal atom, relaxed, undid that and relaxed again, and kept any form that was over 0.04 eV lower with no O–O or metal–metal bond. A wider search can still find lower ones. A sputtered or ALD film isn't made so, and its structure may differ.", "known_errors": "An initial-state shift can have the wrong sign beside a defect: in our first 450 or so defects, r²SCAN's hole added 0.4 to 1.0 eV at a hydroxyl, and took 0.3 to 1.0 eV from a metal with trapped electrons, 0.2 ± 0.1 from a hydride's metal and 0.1 ± 0.2 from an O beside a vacancy. Beside a charged defect that was alone, with no free carriers, the shifts would be roughly 0.2 eV higher for each positive charge and lower for each negative one, which can be 100% of them, and that isn't added. The few drawn atoms leave the zero of the shifts with a hole unsure by about 0.04 eV, or 8% of a shift of 0.5 eV. In five defects' cells, a cutoff of 600 eV or four k-points moved r²SCAN's shifts by at most 0.01 eV, or 2% of their mean size. Between gases, such shifts were within about 5% of those of PySCF with all electrons, though each metal had only two or three gases. No larger cell was tried, and no second code has repeated a film.", "lab_check": "Against hydroxyls' measured O 1s shifts in eight crystalline hydroxides and oxyhydroxides, r²SCAN's were 14% (0.16 eV) off on average, mostly too small, which passes our bar of 25%. LAK's and HSE06's were 12% off. In amorphous InGaZnO₄, ZnGa₂O₄ and ZnAl₂O₄, seven separations of O 1s from a metal's line, less the same in that metal's own oxide, were 92% (0.23 eV) off in r²SCAN, which misses that bar, though the sources themselves scatter by 0.1 to 0.3 eV. The shifts of metal–metal bonds in GaSe and InSe had the right sign and were 33% too small, but are too few for a test. No shift at a vacancy or a hydride was checked.", "series": "XPS shifts: oxygen vacancies in amorphous InGaZnO₄ of low density (4.75 g/cm³)", "cell": {"name": "cell 1, site 149", "atoms_with_no_defect": "In24 Ga24 Zn24 O96", "side_Å": 13.92, "film's_density_g/cm³": 4.75}, "charge": "0", "metals_about_the_vacant_site_in_the_perfect_film": "In2Zn", "atoms_within_4_Å_of_the_defect_or_described_below,_by_their_numbers_in_this_cell,_xyz_in_Å": "the vacant site: 0.00 0.00 0.00; In 1: 0.38 -0.61 -1.64; Zn 51: 0.64 1.90 -1.02; In 17: -1.67 -1.85 0.19; O 113: -2.78 -0.33 -0.90; O 152: -0.25 -2.66 -1.23; O 133: -2.45 -0.79 1.80; Ga 39: -2.17 1.19 -2.17; O 145: -1.32 -0.31 -3.06; O 125: -0.17 -3.07 1.59; O 147: -0.01 3.46 -0.32; O 81: 2.09 1.78 -2.19; In 6: -3.35 0.91 0.82; O 84: -2.58 2.37 -0.70; O 111: 1.95 -1.08 -2.92", "about_this_form": ["The perfect film here is a lower form of the cell, to which the search for this defect led, though the drawn atoms are the first form's.", "The film doesn't go back once this defect is undone, so its changes include a lasting rearrangement."], "atoms": [{"line": "O 1s of atom 152", "is": "the most changed O within 4 Å", "neighbours_(and_how_many_O_each_metal_has)": "Zn at 2.05 Å (4 O), In at 2.17 Å (5 O), In at 2.19 Å (3 O), In at 2.30 Å (6 O)", "from_the_defect_Å": 2.94, "in_the_perfect_film": "Zn at 2.05 Å (5 O), In at 2.18 Å (5 O), In at 2.21 Å (6 O), In at 2.31 Å (6 O)", "moved_from_there_Å": 0.16, "initial-state_shift_in_r²SCAN_eV": 0.68, "of_which_the_change_from_the_perfect_film_eV": 0.58, "shift_with_the_hole_eV": {"r²SCAN": 0.13, "LAK": 0.13, "HSE06": 0.14}}, {"line": "In 3d of atom 1", "is": "a metal with a share of the trapped electrons", "neighbours": "O at 2.08, 2.19 and 2.24 Å; nearest metal Zn at 2.59 Å", "from_the_defect_Å": 1.79, "in_the_perfect_film": "O at 2.02, 2.06, 2.18, 2.19 and 2.24 Å; nearest metal Zn at 2.86 Å", "moved_from_there_Å": 0.3, "s_electrons_gained_in_r²SCAN": 0.19, "initial-state_shift_in_r²SCAN_eV": 0.43, "of_which_the_change_from_the_perfect_film_eV": 0.61, "shift_with_the_hole_eV": {"r²SCAN": -0.14, "LAK": -0.1, "HSE06": -0.16}}, {"line": "Zn 2p of atom 51", "is": "a metal with a share of the trapped electrons", "neighbours": "O at 1.83 and 1.87 Å; nearest metal In at 2.59 Å", "from_the_defect_Å": 2.25, "in_the_perfect_film": "O at 1.89, 1.89, 2.15 and 2.18 Å; nearest metal In at 2.86 Å", "moved_from_there_Å": 0.75, "s_electrons_gained_in_r²SCAN": 0.07, "initial-state_shift_in_r²SCAN_eV": 0.79, "of_which_the_change_from_the_perfect_film_eV": 0.38, "shift_with_the_hole_eV": {"r²SCAN": -0.07, "LAK": -0.14, "HSE06": -0.1}}], "other_atoms_within_4_Å": {"columns": "the atom (and its neighbours), its distance from the defect in Å, its initial-state shift in r²SCAN, and the change in that from the perfect film, in eV", "rows": ["In 17 (5 O, was 6 O) 2.50 0.54 0.74", "O 113 (In2GaZn) 2.94 0.35 0.46", "O 133 (In3) 3.14 0.27 0.33", "Ga 39 (5 O) 3.29 0.30 0.16", "O 145 (InGaZn2) 3.35 0.39 -0.15", "O 125 (In3Zn) 3.46 0.79 -0.01", "O 147 (InZn2, was In2Zn2) 3.48 -0.56 -0.55", "O 81 (In2Zn, was In3Zn) 3.51 -0.42 0.17", "In 6 (5 O) 3.56 0.33 0.18", "O 84 (In3Ga, was In2GaZn) 3.57 -0.01 0.03", "O 111 (In2Ga) 3.67 0.11 0.12"]}, "initial-state_shifts_in_r²SCAN_of_the_cell's_95_O": {"mean_change_from_the_perfect_film_of_the_9_within_4_Å_eV": 0.11, "greatest_eV": {"here": 0.93, "at_the_same_sites_in_the_perfect_film": 1.04}, "number_over_+0.8_eV": {"here": 3, "at_the_same_sites_in_the_perfect_film": 2}}, "mean_seconds_for_one_hole_on_16_vCPUs,_with_the_last_two_starting_from_r²SCAN's_orbitals": {"the start in PBEsol": 297, "r²SCAN": 549, "LAK": 661, "HSE06": 2746}, "run_times": ["r²SCAN ground state, with core levels and field gradients, in VASP, 2 runs (167 to 168 atoms): 678 to 1,046 s each on 16 vCPUs (AMD EPYC, Intel Xeon).", "single points with a core hole in r²SCAN, then LAK, then HSE06, in VASP, 3 runs (167 atoms): 3,659 to 4,819 s each on 16 vCPUs (AMD EPYC, Intel Xeon).", "LAK ground state, with core levels and field gradients, in VASP (167 atoms): 586 s on 16 vCPUs (AMD EPYC).", "HSE06 ground state, with core levels and field gradients, in VASP (167 atoms): 3,794 s on 16 vCPUs (Intel Xeon)."]}